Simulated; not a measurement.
{"formula": "Mg2TiIr5B2", "space_group": "P4/mbm", "property": "orbital make-up of the electronic states", "method": {"name": "r²SCAN, with Löwdin's projections of the states", "program": "our DFT code", "known_error": "In our tests on 61 crystals, our DFT code and VASP agreed within 0.05 eV on a centre and 1 point on a share nine times in ten, but another choice of orbitals often changes a share by 10 to 60% of itself, and typically moves a centre by 0.1 eV, or by 0.3 for an early metal's d and 0.7 for a metal's p."}, "notes": ["Our DFT code projects the states on free atoms' orbitals, made orthogonal by Löwdin's method, and our own script averages over energy, so counts and shares are approximate.", "A shell's centre is the mean energy of the middle 80% of its filled states, over all its element's atoms, and its marks are the means around their 10% and 90% points. Its count includes its share of the bonds, so a formally empty shell has one too.", "Energies are from the Fermi level, and states are counted down to −12 eV, or −17 for Ti 3d and B 2p. A shell may have gaps between its marks, so its centre is a mean and needn't be a level. Weight in a distant band can pull a mark far out, and the centre too.", "Densities of states are of both spins, and are converged to about 5%, except beside narrow peaks and in dips. Those at the Fermi level are averaged over about 0.1 eV, so beside a steep edge they take in its tail.", "The rest of the states lies in shells that aren't named, such as most elements' outer s, or in no orbital, as between the atoms. Most metals' empty p shells aren't projected on, so their neighbours' counts and shares take in part of that weight.", "These states are calculated without spin–orbit coupling, which would split Ir 5d."], "structure": {"cell": {"a": 9.458, "c": 2.947}, "sites": [["Mg", "4g", 0.1771, 0.6771, 0], ["Ti", "2a", 0, 0, 0], ["Ir", "2c", 0, 0.5, 0.5], ["Ir", "8j", 0.071, 0.2164, 0.5], ["B", "4g", 0.3763, 0.8763, 0]], "relaxed_in": "r²SCAN", "starting_structure": "a calculated one from the Materials Project"}, "values": {"filled_shells": {"Ti 3d": {"electrons_per_atom": 2.8, "centre_eV": -2.8, "lower_mark_eV": -5.0, "upper_mark_eV": -0.7}, "Ir 5d": {"electrons_per_atom": 8.1, "centre_eV": -3.27, "lower_mark_eV": -6.2, "upper_mark_eV": -1.1}, "B 2p": {"electrons_per_atom": 2.7, "centre_eV": -5.28, "lower_mark_eV": -7.7, "upper_mark_eV": -1.4}}, "states_at_the_fermi_level_per_eV_per_atom": 0.21, "mean_states_per_eV_per_atom_in_ranges_from_the_fermi_level": {"−1.5 to 0 eV": 0.6, "−0.3 to 0 eV": 0.26, "0 to 0.3 eV": 0.18, "0 to 1.5 eV": 0.29}, "shares_at_the_fermi_level_percent": {"Ir 5d": 46, "Ti 3d": 15, "B 2p": 14, "the rest": 25}, "states_at_the_fermi_level_per_eV_per_atom_of_its_element": {"Ti 3d": 0.31, "Ir 5d": 0.19, "B 2p": 0.15}}, "ground_state": {"method": "r²SCAN", "program": "our DFT code", "energy_above_hull_meV_per_atom": 8, "magnetic_order": "none"}, "notes_on_the_results": {"notes": ["Within 1.5 eV of the Fermi level the density of states, per eV and atom and averaged over about 0.1 eV, is highest (1.02) at the lower end of that range. Within 1.5 eV of the Fermi level it is lowest (0.095) at +0.55 eV."]}, "run_times": {"this_property": ["Our DFT code, r²SCAN single point with density of states (20 atoms, 192 k-points, 1,078-point k-mesh for the density of states): 34 s on 16 vCPUs (AMD EPYC)."]}}